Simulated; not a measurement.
{"formula": "Cs3Ag2O4", "space_group": "Cmcm", "property": "relaxed structure and formation energy", "method": {"name": "r²SCAN", "program": "dft", "known_error": "On oxides and halides in our tests, it missed measured formation enthalpies by 0.07 eV per atom and volumes by 1% on average. Its competing phases and elements may have used any of our builds. Put on one zero, their energies agreed within 0.13 meV per atom in nine of ten, but about one magnetic run in fifty ended in another state."}, "notes": ["A learned potential took the relaxation's first steps, and DFT finished it. No distortion of lower symmetry was looked for, except any that an order of spins or orbitals brings, so the crystal may be unstable against one.", "The hull is built from a list of measured and predicted phases of these elements, in the same method. Most of those were relaxed by a learned potential and then loosely by DFT, which in a few left the potential's cell as it was.", "In our tests the cohesive energies of 22 transition metals missed by 0.4 eV per atom on average, and a compound carries its elements' errors in proportion.", "A label such as Cs1 counts that element's sites, in the structure's order.", "The formation energy is relative to bcc Cs, fcc Ag and O₂ molecules.", "Our list of phases has no other structure of this formula, so none was compared.", "r²SCAN can choose the wrong magnetic order, or give one to a crystal that really has none."], "caution": "Some of these results are doubtful; see the notes after them.", "structure": {"cell": {"a": 6.588, "b": 10.344, "c": 12.054}, "sites": [["Cs", "4c", 0, 0.3052, 0.25], ["Cs", "8f", 0, 0.3451, 0.5742], ["Ag", "4a", 0, 0, 0], ["Ag", "4c", 0, 0.9397, 0.25], ["O", "16h", 0.2063, 0.0638, 0.6102]], "relaxed_in": "r²SCAN", "before_relaxation": {"source": "a guess, made by putting other elements into another crystal's structure, and relaxing or resizing it with learned potentials", "space_group": "Cmcm", "cell": {"a": 6.58, "b": 10.245, "c": 12.094}, "sites": [["Cs", "4c", 0, 0.3014, 0.25], ["Cs", "8f", 0, 0.3426, 0.5725], ["Ag", "4a", 0, 0, 0], ["Ag", "4c", 0, 0.9417, 0.25], ["O", "16h", 0.2078, 0.0603, 0.6116]]}}, "values": {"formation_energy_eV_per_atom": -0.897, "energy_above_hull_meV_per_atom": 0, "cohesive_energy_eV_per_atom": 3.02, "band_gap_eV": 0.84, "gap_is_direct": false, "least_direct_gap_eV": 0.88, "density_g_per_cm3": 5.49, "volume_Å3_per_atom": 22.82, "magnetic_order": "antiferromagnetic", "kind_of_order_is_decided_in_this_method": true, "net_moment_μB_per_formula_unit": 0.0, "dimensions_of_bonding": 3, "is_polar": false, "nearest_neighbours_Å": {"Ag–O": 2.01, "Cs–O": 2.9}, "neighbours": {"Cs1": "4 O at 2.90 Å [CsO₄, all to one side, with angles of 71, 84 and 124°]", "Cs2": "6 O (2 at 3.01, 2 at 3.09 and 2 at 3.24 Å)", "Ag1": "4 O at 2.01 Å [AgO₄ square, angles 85 to 95°]", "Ag2": "4 O at 2.17 Å [AgO₄ square, angles 78 to 102°]", "O": "2 Ag at 2.01 and 2.17 Å (95° apart) and 4 Cs at 2.90 to 3.24 Å"}, "shortest_distances_of_other_pairs_Å": {"Ag–Ag": 3.08, "Cs–Ag": 3.58, "Cs–Cs": 3.67}, "lowest_mixture_of_other_formulas": [{"formula": "CsAgO", "space_group": "I4/mmm", "share_of_atoms": 0.667, "formation_energy_eV_per_atom": -0.867, "structure_is_from": "the Materials Project"}, {"formula": "CsO2", "space_group": "C2/c", "share_of_atoms": 0.333, "formation_energy_eV_per_atom": -0.957, "structure_is_from": "our own calculations"}], "energy_above_that_mixture_meV_per_atom": 0}, "notes_on_the_results": {"notes": ["Through its 4 O, each Ag shares edges with 2 Ag. That count leaves out Cs.", "The relaxed crystal is itself among the listed phases, one built by analogy with a form of K₃Pd₂O₄.", "The band gap is indirect, from the zone-boundary point k = (0, 1, 0.5) to a point near k = (0.58, 0.04, 0.5). The least direct gap lies at a point near k = (0.63, 0.04, 0.5). Here k is in the reciprocal axes of the conventional cell.", "Without a U, the gap in r²SCAN of a compound with moments on an open d shell can be several times too narrow."]}, "run_times": {"relaxation_and_ground_state": ["The learned potential PET-MAD, first guess at the structure, which DFT may not use (18 atoms): 12 s on 4 vCPUs (Intel Xeon).", "r²SCAN single point, 4 runs (18 atoms): from 13 s to 27 s (both of those: 32 k-points, spin-polarised, light settings) on 4 vCPUs, summing to 69 s.", "r²SCAN single point, 10 runs (spin-polarised): from 12 s (36 atoms, 16 k-points, light settings) to 23 s (18 atoms, 128 k-points) on 16 vCPUs, summing to 2.6 min.", "r²SCAN relaxation, 2 runs (18 atoms, 48 k-points, spin-polarised): 21 s (8 steps) and 24 s (5 steps) on 16 vCPUs.", "r²SCAN single point with band energies, 2 runs (18 atoms, 108 k-points, spin-polarised): 36 s (bands at 45 k-points) and 45 s (bands at 78 k-points) on 16 vCPUs (AMD EPYC).", "Together these used 81 vCPU-minutes."]}}